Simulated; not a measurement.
{"formula": "Y2Ir3AuSi4", "space_group": "P-4m2", "property": "orbital make-up of the electronic states", "method": {"name": "r²SCAN, with Löwdin's projections of the states", "program": "our DFT code", "known_error": "In our tests on 61 crystals, our DFT code and VASP agreed within 0.05 eV on a centre and 1 point on a share nine times in ten, but another choice of orbitals often changes a share by 10 to 60% of itself, and typically moves a centre by 0.1 eV, or by 0.3 for an early metal's d and 0.7 for a metal's p."}, "notes": ["Our DFT code projects the states on free atoms' orbitals, made orthogonal by Löwdin's method, and our own script averages over energy, so counts and shares are approximate.", "A shell's centre is the mean energy of the middle 80% of its filled states, over all its element's atoms, and its marks are the means around their 10% and 90% points. Its count includes its share of the bonds, so a formally empty shell has one too.", "Energies are from the Fermi level, and states are counted down to −12 eV, or −17 for Y 4d and Si 3p. A shell may have gaps between its marks, so its centre is a mean and needn't be a level. Weight in a distant band can pull a mark far out, and the centre too.", "Densities of states are of both spins, and are converged to about 5%, except beside narrow peaks and in dips. Those at the Fermi level are averaged over about 0.1 eV, so beside a steep edge they take in its tail.", "The rest of the states lies in shells that aren't named, such as most elements' outer s, or in no orbital, as between the atoms. Most metals' empty p shells aren't projected on, so their neighbours' counts and shares take in part of that weight.", "The d shell of Y is wide enough to take in part of the neighbours' states, so its weight in the filled states and at the Fermi level can be too high.", "These states are calculated without spin–orbit coupling, which would split Au 5d and Ir 5d."], "values": {"filled_shells": {"Y 4d": {"electrons_per_atom": 2.1, "centre_eV": -2.88, "lower_mark_eV": -8.2, "upper_mark_eV": -0.3}, "Ir 5d": {"electrons_per_atom": 8.2, "centre_eV": -3.4, "lower_mark_eV": -6.0, "upper_mark_eV": -1.3}, "Au 5d": {"electrons_per_atom": 9.5, "centre_eV": -6.12, "lower_mark_eV": -7.6, "upper_mark_eV": -3.7}, "Si 3p": {"electrons_per_atom": 2.9, "centre_eV": -4.22, "lower_mark_eV": -7.5, "upper_mark_eV": -0.7}}, "states_at_the_fermi_level_per_eV_per_atom": 0.48, "mean_states_per_eV_per_atom_in_ranges_from_the_fermi_level": {"−1.5 to 0 eV": 0.52, "−0.3 to 0 eV": 0.51, "0 to 0.3 eV": 0.41, "0 to 1.5 eV": 0.35}, "shares_at_the_fermi_level_percent": {"Ir 5d": 33, "Si 3p": 26, "Y 4d": 25, "Au 5d": 5, "the rest": 11}, "states_at_the_fermi_level_per_eV_per_atom_of_its_element": {"Y 4d": 0.6, "Ir 5d": 0.53, "Au 5d": 0.24, "Si 3p": 0.31}}, "structure": {"cell": {"a": 4.137, "c": 9.954}, "sites": [["Y", "2g", 0, 0.5, 0.2605], ["Ir", "1a", 0, 0, 0], ["Ir", "2g", 0, 0.5, 0.6244], ["Au", "1b", 0.5, 0.5, 0], ["Si", "1c", 0.5, 0.5, 0.5], ["Si", "1d", 0, 0, 0.5], ["Si", "2g", 0, 0.5, 0.8584]], "relaxed_in": "r²SCAN", "starting_structure": "a calculated one from the Alexandria database"}, "ground_state": {"method": "r²SCAN", "program": "our DFT code", "energy_above_hull_meV_per_atom": 82, "magnetic_order": "none"}, "notes_on_the_results": {"notes": ["Within 1.5 eV of the Fermi level the density of states, per eV and atom and averaged over about 0.1 eV, is highest (0.72) at −0.70 eV. It stays above half of that from −1.68 to +0.72 eV, which reaches beyond those 1.5 eV. Within 1.5 eV of the Fermi level it is lowest (0.25) at +1.00 eV."]}, "run_times": {"this_property": ["Our DFT code, r²SCAN single point with density of states (10 atoms, 324 k-points, 1,792-point k-mesh for the density of states): 32 s on 16 vCPUs (Intel Xeon)."]}}